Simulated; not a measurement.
{"formula": "CaC12", "space_group": "P6/mmm", "property": "band gap", "method": {"name": "HSE06, without phonons or spin–orbit coupling", "program": "dft", "known_error": "In our tests HSE06 closed several narrow gaps, of up to 0.3 eV, and an optical one of 0.75 eV. A zero can also be false where the real crystal has a lower symmetry."}, "values": {"band_gap_eV": 0.0}, "measured": ["Measured on Ca5C60 (simple cubic): band gap 0 eV (a metal, no gap)."], "structure": {"cell": {"a": 4.287, "c": 7.743}, "sites": [["Ca", "1a", 0, 0, 0], ["C", "12n", 0.3331, 0, 0.293]], "relaxed_in": "r²SCAN+rVV10", "starting_structure": "a calculated one, made by putting other elements into a structure from the Materials Project or the Crystallography Open Database and relaxing it with the learned potential PET-OMat"}, "ground_state": {"method": "r²SCAN+rVV10", "program": "dft", "energy_above_hull_meV_per_atom": 28, "band_gap_eV": 0.0, "magnetic_order": "none"}, "run_times": {"this_property": ["HSE06 single point with band energies (13 atoms, 196 k-points, bands at 5 k-points): 27 s on 16 vCPUs (AMD EPYC)."]}}